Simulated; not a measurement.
{"formula": "ScCoRhSn", "space_group": "F-43m", "property": "Bader charges", "method": {"name": "r²SCAN, with Bader's analysis of the density", "program": "our DFT code", "known_error": "In our tests on over 100 crystals, our DFT code's and VASP's mean charges of an element differed by 0.01 e in the median, and by about 0.3 e at most, in perchlorates, where our DFT code's match a calculation with all the electrons."}, "notes": ["A Bader charge is not an oxidation state: in a salt it's usually smaller, and in an alloy it also counts how the atoms share the space.", "Our own script averages the atoms' charges, and gives any maximum of the density on a bond between two like atoms of a non-metal or metalloid to those atoms.", "Electrons between the atoms, as in an electride, count as an atom's unless the density has a maximum there.", "The values leave out spin–orbit coupling.", "The remaining notes are on the crystal's structure and ground state.", "r²SCAN puts the magnetic metals Cr, Fe and Co too low in energy beside many of their compounds, so one that has been made can seem unstable, most of all where that element is among its competing phases.", "r²SCAN can give a metal moments that are too large, or that the real one lacks, and can choose the wrong order."], "caution": "The crystal's structure or ground state is in some doubt; see the notes after the results.", "structure": {"cell": {"a": 6.336}, "sites": [["Sc", "4a", 0, 0, 0], ["Co", "4c", 0.25, 0.25, 0.25], ["Rh", "4d", 0.75, 0.75, 0.75], ["Sn", "4b", 0.5, 0.5, 0.5]], "relaxed_in": "r²SCAN", "starting_structure": "a calculated one from the Open Quantum Materials Database"}, "values": {"mean_charges_e": {"Sc": 1.54, "Co": -0.34, "Rh": -1.27, "Sn": 0.07}, "mean_basin_volumes_Å3": {"Sc": 10.0, "Co": 14.7, "Rh": 20.3, "Sn": 18.6}}, "ground_state": {"method": "r²SCAN", "program": "our DFT code", "energy_above_hull_meV_per_atom": 15, "magnetic_order": "antiferromagnetic"}, "notes_on_the_results": {"notes": ["The remaining notes are on the crystal's structure and ground state.", "In its magnetic order, a distortion strains the crystal by up to 0.2%, which is averaged out in the structure that is given."]}, "run_times": {"this_property": ["Our DFT code, r²SCAN single point with Bader charges (8 atoms, 720 k-points, spin-polarised): 59 s on 4 vCPUs (AMD EPYC)."]}}